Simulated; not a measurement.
{"formula": "BaAgBi", "space_group": "P-6m2", "property": "optical response and colour of a metal", "method": {"name": "r²SCAN+rVV10", "program": "dft", "known_error": "In our tests on 21 metals, its reflectance near 633 nm missed the measured one by 4 percentage points in the median, but by 19 to 28 in copper, TiN and AuAl₂, and in an earlier test by 38 in VN."}, "notes": ["The spectrum is that of independent particles, without local fields or spin–orbit coupling. The free electrons' damping isn't calculated, but taken as 0.1 eV. The transitions between bands are smeared by 0.1 eV, and their lifetimes, which would smooth peaks and dips, are left out.", "A reflectance is a flat surface's at normal incidence, and the colour is that of its mirror reflection in daylight. They and ε are means over polarisations. The film is free-standing and has that mean ε, and the sunlight is AM1.5G. The sphere is far smaller than the wavelength, and a value for a range is a mean over photon energy. The dip is the lowest clear local minimum from 390 to 750 nm, and its place is only rough.", "r²SCAN+rVV10 puts the filled d bands of Ag too high, so any transitions from them begin too low, in a true metal by some tenths of an eV."], "caution": "Some of these results are doubtful; see the notes after them.", "structure": {"cell": {"a": 4.903, "c": 4.776}, "sites": [["Ba", "1a", 0, 0, 0], ["Ag", "1d", "1/3", "2/3", 0.5], ["Bi", "1f", "2/3", "1/3", 0.5]], "relaxed_in": "r²SCAN+rVV10", "starting_structure": "a calculated one from the Alexandria database"}, "values": {"unscreened_plasma_energy_of_free_electrons_eV": null, "polarisation_of_plasmon_and_onset": "none, as they are those of the mean ε", "lowest_plasmon_eV": null, "interband_onset_eV": null, "reflectance_percent": {"450 nm": 38, "550 nm": 49, "633 nm": 51, "650 nm": 50}, "permittivity_at_633_nm": {"ε1": 16, "ε2": 26}, "dip_in_reflectance": {"wavelength_nm": 450, "reflectance_percent": 38}, "interband_ε2": {"0.5 eV": 1.4, "0.75 eV": 6.4, "1 eV": 6.4, "1.25 eV": 6.3, "1.5 eV": 6.8, "2 eV": 28, "3 eV": 11, "5 eV": 4.7}, "colour_CIELAB": {"L*": 75, "a*": 0, "b*": 12, "C*": 12}, "sunlight_absorbed_by_an_opaque_piece_percent": 58, "daylight_through_a_10_nm_film_percent": 28, "width_of_hyperbolic_range_eV": 0.0, "absorption_of_a_small_sphere_in_water_um2_per_um3": {"400 to 700 nm": 13, "700 to 1350 nm": 1.9}, "mean_interband_ε2_from_800_to_2500_nm": 5.9}, "ground_state": {"method": "r²SCAN+rVV10", "program": "dft", "energy_above_hull_meV_per_atom": 39, "magnetic_order": "none"}, "notes_on_the_results": {"notes": ["In this method it is a semimetal, whose few free carriers depend on how the Fermi level is smeared. Their plasma energy comes out about 0.8 eV (1.0 across c and 0.4 along c), which is too rough to count as a value, and the plasmon gets none either.", "Up to 8 eV, the mean ε₂ of the transitions between bands has local peaks of 28 at 2.0 eV and 14 at 3.4 eV. It is already over 1 at 0.3 eV, the lowest energy that is looked at, so no onset is given.", "At 633 nm, by axis, ε is 18 + 34i across c and 11 + 10i along c. Depending on the polarisation, it reflects 58% across c and 38% along c, a contrast of 20 points.", "The absorption of a small sphere of it in water has no strong, clear peak between 0.5 and 5 eV, but rises to 96 μm² per μm³ by 5 eV. The sphere's plasmon needs ε₁ near −3.5 and a small ε₂.", "From 3.47 eV to 4.14 eV, ε₁ is negative for one polarisation and positive for another, and that is the widest of several such stretches. But to count as hyperbolic it has to be larger in size than ε₂ in both, and no such range is 0.05 eV wide. Within that stretch it comes nearest at 3.81 eV, where ε is −2.8 + 11i across c and 3.4 + 13i along c.", "The remaining notes are on the crystal's structure and ground state.", "The crystal lies 39 meV per atom above another structure of this formula, a measured one (COD 2200912) in space group P6_3/mmc.", "Spin–orbit coupling takes the ground state's density of states at the Fermi level from 0.03 to 0.17 per eV per atom."]}, "run_times": {"this_property": ["r²SCAN+rVV10 single point with independent-particle optics (3 atoms, 9×9×9 k-mesh, 56 bands, k·p interpolation between the k-points): 59 s on 4 vCPUs (Intel Xeon)."]}}